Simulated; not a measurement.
{"fragment": "ZrBr", "formula": "ZrBr", "face": "ZrSi₂(021)", "about": "Part of a network of reactions for the thermal atomic layer deposition of ZrSi2 on itself. The slab was cut from the crystal at rev-vdW-DF2's lattice (a = 3.698, b = 14.789, c = 3.674 Å), and is 8.9 Å thick, with its lowest 56% of atoms held and Si outermost. In rev-vdW-DF2 it had the lowest surface energy, by only 2.8%, of 36 endings of 9 low-index faces that aren't polar, each in its smallest cell, at chemical potentials midway between those of the film's equilibria with its two neighbouring solids. In rev-vdW-DF2's tests of this slab with Cl, CO and an adatom, a finer k-mesh than the energies' moved an energy of adsorption by up to 0.02 eV (1.3%), a wider cell (where the site was the same) by 0.03 eV (2.3%), and more held layers by 0.10 eV (7.1%), where the percentages are of those energies' mean size. By rev-vdW-DF2's static energies this ending would take up more Si even at the film's Si-poor limit, so a lone fragment here binds to a face that would probably be partly covered.", "method": "Plane-wave PAW DFT. rev-vdW-DF2 made the structures and vibrations, from starts that learned potentials proposed, and r²SCAN+rVV10, optB88-vdW and RPBE are single points on those structures. optB88-vdW is close kin to rev-vdW-DF2, so their agreement shows little, and RPBE has no dispersion, so it binds large fragments too weakly. A star marks what is adsorbed. Each fragment is alone in its cell on a clean face, where a film that grows is crowded and rough. Energies are electronic, with no zero-point energy unless they say so. The slab is Zr18Si36, with its lowest 30 atoms held, in a cell of 0.92 nm² by 25 Å, with a dipole correction. Its k-mesh is 2×2 shifted for structures and 3×3 for energies, which are extrapolated from a Gaussian smearing of 0.2 eV. Each energy had a search for lower electronic states. rev-vdW-DF2's also tested for a magnet, and the other methods have spin only where it found one. Free molecules and solids were relaxed in rev-vdW-DF2 too, in cells and meshes of their own, and each method has one cutoff for them and the slab. Atoms count as bonded within 1.22 times the sum of their covalent radii plus 0.1 Å, and hollows of different stacking aren't told apart. Wavenumbers are with the slab held still, so by the reduced mass the stretch of a bond to one of its atoms is too low, by up to about half where that atom is much the lighter.", "search": "The learned potential PET-MAD relaxed 40 starts, which were made by docking it at random sites. It then tried 16 changes to the lowest. Another learned potential relaxed 48 more starts. DFT relaxed 2 of the proposed structures.", "known_errors": ["Against 9 binding energies of H, O and small molecules on Ru, Rh and Ir, derived from measurements, the mean absolute error was 0.33 eV (29% of the mean size) in rev-vdW-DF2, 0.49 (43%) in r²SCAN+rVV10, 0.33 (29%) in optB88-vdW and 0.29 (25%) in RPBE. In rev-vdW-DF2, all of them were too strong. RPBE's error is mostly that of NH₃ and two alkanes, which it binds too weakly or not at all. In rev-vdW-DF2, 7 differences between them of over 0.2 eV (0.61 on average) were 25% off, and 100% had the right sign. So rev-vdW-DF2 missed our pass mark (0.2 eV and 25%, with differences under 50% off and 85% right in sign). Trends between faces are barely tested. No measured case had a halogen, a precursor or a large ligand, or was on Mo or a compound.", "In all 26 whole reactions that were checked against tabulated enthalpies (of metal halides, carbonyls and RuO₄), all four methods put the way from the gaseous precursor to the film too far uphill, by a mean 1.6 to 1.9 eV a molecule (47% to 57% of the mean size). Their spread doesn't show this error, and how it's shared among the steps is unknown.", "A random 75 early fragments were searched again, about three times as hard and from another seed. In rev-vdW-DF2 that found a state over 0.1 eV lower (3% of a mean formation energy) in 6 of them, by at most 0.8 eV. The larger ones among them had had about 50 to 65 starts on PET-MAD, where later ones have 112."], "formation_energy_eV": {"reaction": "Zr(solid) + HBr(g) → ZrBr* + 0.5 H2(g)", "rev-vdW-DF2": -2.8, "r²SCAN+rVV10": -3.04, "optB88-vdW": -2.84, "RPBE": -2.59, "range": "0.45 eV, 16% of their mean size (0.24 eV without RPBE)", "signs": "agree"}, "in_rev-vdW-DF2": {"bonded": "Zr to 4 Si and 2 Zr", "bonds_to_the_slab_Å": {"Zr1–Si(s)": [2.64, 2.64, 2.85, 3.14], "Zr1–Zr(s)": [3.11, 3.11]}, "own_bonds_Å": {"Zr1–Br2": 2.51}, "bader_charge_e": 0.78, "bader_charges_e": {"Zr1": 1.36, "Br2": -0.58}, "work_function_eV": {"clean": 4.95, "with_it": 5.29}, "d_band_centre_of_the_bonded_atoms_when_clean_eV": 1.3, "largest_move_of_a_slab_atom_Å": 0.17, "wavenumbers_cm-1": "21 23 109 126 173 281", "poses_and_their_eV_above_it_on_the_structures_mesh": [["Zr to 4 Si and 2 Zr", 0.0], ["Zr to 3 Si and 3 Zr; Br to 1 Zr", 0.31]], "structure_Å": "Zr1 0.00 0.00 0.81; Br2 -0.57 0.38 3.22; Si(s) 0.43 -0.29 -1.99; Zr(s) -2.26 -0.82 -1.16; Zr(s) -0.10 2.40 -1.16; Si(s) 0.03 -2.36 -0.37; Si(s) 2.20 0.86 -0.37; Si(s) -2.52 1.70 0.03"}, "run_times": ["a search for a fragment's poses with the learned potential PET-MAD (56 atoms): 67 s on 16 vCPUs (AMD EPYC).", "relaxations with a learned potential, and not DFT (56 atoms): 9 s on one shared H100.", "rev-vdW-DF2 relaxation of a slab, 3 runs (54 to 56 atoms): 18 to 67 s each on 16 vCPUs (AMD EPYC, Intel Xeon).", "rev-vdW-DF2 single point on a slab, with a search for lower electronic states, 3 runs (54 to 56 atoms): 11 to 204 s each on 16 vCPUs (AMD EPYC).", "r²SCAN+rVV10 single point on a slab, with a search for lower electronic states, 2 runs (54 to 56 atoms): 69 to 105 s each on 16 vCPUs (Intel Xeon).", "optB88-vdW single point on a slab, with a search for lower electronic states, 2 runs (54 to 56 atoms): 32 to 50 s each on 16 vCPUs (Intel Xeon).", "RPBE single point on a slab, with a search for lower electronic states, 2 runs (54 to 56 atoms): 16 to 23 s each on 16 vCPUs (AMD EPYC).", "rev-vdW-DF2 force constants of an adsorbate by finite differences in the DFT code (56 atoms): 191 s on 16 vCPUs (Intel Xeon)."]}